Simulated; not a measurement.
{"formula": "Hf3Co", "space_group": "Cmcm", "property": "relaxed structure and formation energy", "method": {"name": "r²SCAN", "program": "dft", "known_error": "On magnetic metals in our tests, it missed measured formation enthalpies by 0.08 eV per atom and volumes by 2% on average. Its competing phases and elements may have used any of our builds. Put on one zero, their energies agreed within 0.13 meV per atom in nine of ten, but about one magnetic run in fifty ended in another state."}, "notes": ["A learned potential took the relaxation's first steps, and DFT finished it. No distortion of lower symmetry was looked for, except any that an order of spins or orbitals brings, so the crystal may be unstable against one.", "The values with spin–orbit coupling rest on a further run, with no atom moved and the spins started along c. All the others leave it out.", "The hull is built from a list of measured and predicted phases of these elements, in the same method. Most of those were relaxed by a learned potential and then loosely by DFT, which in a few left the potential's cell as it was.", "In our tests the cohesive energies of 22 transition metals missed by 0.4 eV per atom on average, and a compound carries its elements' errors in proportion.", "The states at the Fermi level are averaged over about 0.1 eV.", "A label such as Hf1 counts that element's sites, in the structure's order.", "The formation energy is relative to hcp Hf and ferromagnetic fcc Co (lower in r²SCAN than its usual form).", "Our list of phases has no other structure of this formula, so none was compared.", "r²SCAN puts the magnetic metals Cr, Fe and Co too low in energy beside many of their compounds, so one that has been made can seem unstable, most of all where that element is among its competing phases. In our tests, the formation energies of CoSb, Co₂P, Zr₂Co, HfCo₂, FeGe, FeSi and Cr₃Si lay about 0.1 to 0.2 eV per atom above measured ones, but those of Pt's alloys with Cr or Fe (CrPt₃, FePt, FePt₃ and Fe₃Pt) lay about as far below.", "r²SCAN can give a metal moments that are too large, or that the real one lacks, and can choose the wrong order."], "values": {"formation_energy_eV_per_atom": -0.157, "energy_above_hull_meV_per_atom": 49, "cohesive_energy_eV_per_atom": 6.11, "band_gap_eV": 0.0, "states_at_fermi_level_per_eV_per_atom": 0.97, "unenhanced_sommerfeld_coefficient_mJ_per_K2_per_mol_of_atoms": 2.28, "density_g_per_cm3": 12.87, "volume_Å3_per_atom": 19.18, "magnetic_order": "antiferromagnetic", "kind_of_order_is_decided_in_this_method": true, "net_moment_μB_per_formula_unit": 0.0, "formation_energy_with_spin_orbit_eV_per_atom": -0.164, "band_gap_with_spin_orbit_eV": 0.0, "states_at_fermi_level_with_spin_orbit_per_eV_per_atom": 0.98, "dimensions_of_bonding": 3, "is_polar": false, "nearest_neighbours_Å": {"Hf–Co": 2.57}, "neighbours": {"Hf1": "3 Co (2 at 2.61 and 1 at 3.33 Å, the nearest two 75° apart) and 10 Hf (2 at 3.18, 4 at 3.23 and 4 at 3.26 Å)", "Hf2": "3 Co (2 at 2.57 and 1 at 3.10 Å, the nearest two 77° apart) and 10 Hf at 3.07 to 3.44 Å", "Co": "9 Hf (6 at 2.57 to 2.61 and 3 at 3.10 to 3.33 Å) and 2 Co at 3.18 Å"}, "lowest_mixture_of_other_formulas": [{"formula": "HfCo", "space_group": "Pm-3m", "share_of_atoms": 0.5, "formation_energy_eV_per_atom": -0.412, "structure_is_from": "the Materials Project"}, {"formula": "Hf", "share_of_atoms": 0.5}], "energy_above_that_mixture_meV_per_atom": 49}, "structure": {"cell": {"a": 3.185, "b": 10.806, "c": 8.915}, "sites": [["Hf", "4c", 0, 0.0763, 0.25], ["Hf", "8f", 0, 0.3659, 0.0572], ["Co", "4c", 0, 0.7679, 0.25]], "relaxed_in": "r²SCAN", "before_relaxation": {"source": "a calculated one, made by putting other elements into a structure from the Materials Project or the Crystallography Open Database and relaxing it with the learned potential PET-OMat", "space_group": "Cmcm", "cell": {"a": 3.228, "b": 10.711, "c": 8.878}, "sites": [["Hf", "4c", 0, 0.0793, 0.25], ["Hf", "8f", 0, 0.3649, 0.06], ["Co", "4c", 0, 0.7716, 0.25]]}}, "notes_on_the_results": {"notes": ["The relaxed crystal is itself among the listed phases, one built by analogy."]}, "run_times": {"relaxation_and_ground_state": ["r²SCAN single point, 12 runs: from 10 s (8 atoms, 240 k-points, light settings) to 2.8 min (16 atoms, 150 k-points, spin-polarised, light settings) on 4 vCPUs, summing to 12 min.", "r²SCAN single point, 2 runs (16 atoms, spin-polarised): 39 s (162 k-points, light settings) and 41 s (324 k-points) on 16 vCPUs (AMD EPYC).", "r²SCAN relaxation, 2 runs (8 atoms, 288 k-points): 67 s (6 steps) and 2.3 min (spin-polarised, 10 steps) on 4 vCPUs.", "r²SCAN relaxation (16 atoms, 144 k-points, spin-polarised, 6 steps): 6 s on one H100 GPU.", "r²SCAN relaxation, 2 runs (16 atoms, 144 k-points, spin-polarised): 45 s (8 steps) and 58 s (7 steps) on 16 vCPUs (AMD EPYC).", "r²SCAN single point, 2 runs (spin-polarised, light settings): 3.2 min (8 atoms, 240 k-points) and 7.2 min (32 atoms, 72 k-points) on 16 vCPUs (AMD EPYC).", "r²SCAN single point, 3 runs (16 atoms, 120 k-points, spin-polarised, light settings): 5.4 to 6.9 min each on 4 vCPUs, summing to 19 min.", "r²SCAN single point (32 atoms, 80 k-points, spin-polarised, light settings): 2.0 min on one H100 GPU.", "r²SCAN single point with band energies (16 atoms, 324 k-points, bands at 165 k-points, spin-polarised): 5 s on one H100 GPU.", "r²SCAN single point with density of states (16 atoms, 72 k-points, 576-point k-mesh for the density of states, spin-polarised): 23 s on 16 vCPUs (AMD EPYC).", "r²SCAN+SOC single point with density of states (16 atoms, 72 k-points, 576-point k-mesh for the density of states): 20 min on 16 vCPUs (AMD EPYC).", "Together these used 11 vCPU-hours and 2.2 min of an H100."]}}